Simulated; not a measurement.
{"material": "HfIr₃ on Si(001)", "family": "metallic compounds on silicon and germanium", "design": {"semiconductor": "Si", "face": "(001)", "contact": "HfIr3"}, "name": "HfIr₃ on Si(001)", "semiconductor": "Si", "semiconductor_face": "(001)", "contact": "HfIr3", "contact_structure": "relaxed from COD 1522740", "contact_space_group": "Pm-3m", "spin": "none, so any magnetic order is left out", "terminating_element": null, "segregated_element": null, "method": "Periodic cells of alternating semiconductor and contact, each with two interfaces and its own orientation of the contact, which takes the strain. The learned potential PET-MAD chose each cell's endings and arrangement. Our DFT code then relaxed all but the semiconductor's middle in r²SCAN (PAW, 480 eV). A barrier joins r²SCAN's Fermi level to the bulk's HSE06 band edges through the electrostatic potential in that middle, with spin–orbit coupling in the valence edge. It and the interface energy are means of the cell's two interfaces. The interface energy is against the bulk semiconductor and the strained contact, whose strain energy is the learned potential's, at the chemical potentials given, and against the pure element for any added atoms. A relaxation has settled once its forces are under 0.12 eV/Å and the next step promises under 0.03 eV, or once they are under 0.35 eV/Å and two steps have gained under 0.03 eV.", "check_against_measurements": {"summary": "This method failed its comparison with measurements on such contacts. Against published barriers of 12 compound contacts on Si and Ge, half of them sputtered nitrides and most with one reading, it was 0.30 eV off (root mean square). The difference between two contacts was 0.36 eV off, which is worse than the 0.26 eV of predicting none, and had the right sign in only 7 of 18 pairs that differ by 0.2 eV or more. Three of the nitrides, including the worst miss, had an amorphous layer at the interface, which the calculation lacks, but it fails without them too. SiGe and interface energies are unchecked. So these values are this method's, and aren't known to be a real contact's.", "properties": {}}, "notes": ["every interface is clean and at 0 K; the search lets the outer 3 to 4 Å of each crystal mix, which for a reactive metal can take up most or all of the contact, as that may be only 11 Å thick", "the search is short and can miss the lowest arrangement, and the barriers have no image lowering or band bending", "the k-mesh is shifted to leave out the zone's centre, so states at a band's very edge aren't sampled; a negative barrier means that the Fermi level lies in the band, and its size is rough", "VASP supplied the band edges' small steps from the k-mesh to the true extrema, and the spin–orbit shift"], "caution": "Some of these results are doubtful; see the notes after them.", "electron_barrier_eV": 0.43, "hole_barrier_eV": 0.69, "hse06_band_gap_eV": 1.12, "interface_energy_J_per_m2": 0.26, "values_are": "means over the cells", "cells_without_a_result": 0, "barrier_standard_error_eV": 0.09, "barrier_standard_error_is": "from the difference between a cell's two interfaces", "chemical_potentials_against_the_elements_eV": {"Si": 0.0, "Hf": -1.7, "Ir": -0.57}, "cells": [{"contact_face": "(110)", "contact_strains_percent": [3.5, -2.4], "area_angstrom2": 88.8, "formula": "Hf21Ir55Si99", "electron_barrier_eV": 0.32, "hole_barrier_eV": 0.8, "interface_energy_J_per_m2": 0.17, "rough_electron_barriers_at_the_semiconductors_upper_and_lower_faces_from_the_field_in_its_middle_eV": [0.41, 0.23], "depth_of_the_deepest_atom_whose_bonding_differs_from_the_bulks_angstrom": 4.3, "k_mesh": [4, 2, 1], "largest_force_eV_per_angstrom": 0.082, "relaxation_settled": true, "thickest_mixed_layer_angstrom": 1.8, "contact_atoms": 76, "contact_atoms_over_3.6_angstrom_from_the_semiconductors": 40, "structure_from_the_learned_potential": {"lattice_angstrom": [[7.693, 0.0, 0.0], [0.0, 11.539, 0.0], [3.752, -0.703, 34.579]], "species": ["Hf", "Hf", "Hf", "Hf", "Ir", "Ir", "Ir", "Ir", "Ir", "Ir", "Ir", "Ir", "Ir", "Ir", "Ir", "Ir", "Hf", "Hf", "Hf", "Hf", "Ir", "Ir", "Ir", "Ir", "Si", "Si", "Si", "Si", "Si", "Si", "Hf", "Ir", "Si", "Si", "Si", "Si", "Si", "Si", "Si", "Si", "Si", "Si", "Si", "Si", "Si", "Si", "Si", "Si", "Si", "Si", "Si", "Si", "Si", "Si", "Si", "Si", "Si", "Si", "Si", "Si", "Si", "Si", "Si", "Si", "Si", "Si", "Si", "Si", "Si", "Si", "Si", "Si", "Si", "Si", "Si", "Si", "Si", "Si", "Si", "Si", "Si", "Si", "Si", "Si", "Si", "Si", "Si", "Si", "Si", "Si", "Si", "Si", "Si", "Si", "Si", "Si", "Si", "Si", "Si", "Si", "Si", "Si", "Si", "Si", "Si", "Si", "Si", "Si", "Si", "Si", "Si", "Si", "Si", "Si", "Si", "Si", "Ir", "Si", "Ir", "Si", "Si", "Si", "Si", "Si", "Si", "Si", "Si", "Ir", "Ir", "Ir", "Ir", "Hf", "Hf", "Hf", "Hf", "Ir", "Ir", "Ir", "Ir", "Ir", "Ir", "Ir", "Ir", "Ir", "Ir", "Ir", "Ir", "Hf", "Hf", "Hf", "Hf", "Ir", "Ir", "Ir", "Ir", "Ir", "Ir", "Ir", "Ir", "Hf", "Hf", "Hf", "Hf", "Ir", "Ir", "Ir", "Ir", "Ir", "Ir", "Ir", "Ir", "Ir", "Ir", "Ir", "Ir"], "cartesian_positions_angstrom": [[5.8, 9.337, -14.297], [1.906, 9.338, -14.297], [5.795, 3.568, -14.284], [1.91, 3.568, -14.285], [5.778, 6.461, -14.289], [1.934, 6.462, -14.288], [5.776, 0.668, -14.211], [1.935, 0.667, -14.211], [3.853, 7.966, -12.906], [3.853, 2.089, -12.882], [7.702, 5.109, -12.894], [3.853, 5.063, -12.885], [7.701, 10.782, -12.848], [3.853, 10.75, -12.836], [7.7, 7.892, -12.827], [7.701, 2.047, -12.802], [2.003, 6.53, -11.624], [5.704, 6.529, -11.625], [5.743, 0.654, -11.488], [1.963, 0.654, -11.488], [1.918, 3.616, -11.436], [5.791, 3.617, -11.441], [1.89, 9.282, -11.255], [5.814, 9.278, -11.252], [3.856, 2.56, -10.53], [3.854, 10.236, -10.403], [7.698, 4.898, -10.447], [0.002, 2.397, -10.37], [7.699, 10.446, -10.381], [3.855, 4.93, -10.337], [7.695, 7.661, -9.579], [3.849, 0.788, -9.073], [1.94, 5.708, -8.925], [5.762, 5.707, -8.923], [1.882, 9.58, -8.885], [5.83, 9.576, -8.88], [5.909, 1.951, -8.798], [1.8, 1.967, -8.807], [1.904, 11.476, -7.505], [5.79, 11.469, -7.496], [1.918, 7.655, -7.494], [5.778, 7.651, -7.492], [1.904, 3.878, -7.456], [5.793, 3.873, -7.459], [3.845, -0.002, -6.136], [3.849, 3.851, -6.126], [3.847, 7.693, -6.135], [0.003, -0.001, -6.111], [0.001, 3.864, -6.099], [0.001, 7.688, -6.105], [3.846, 1.923, -4.76], [3.846, 5.77, -4.76], [3.846, 9.616, -4.76], [0.0, 1.923, -4.76], [0.0, 5.77, -4.76], [0.0, 9.616, -4.76], [5.77, 9.616, -3.4], [5.77, 1.923, -3.4], [5.77, 5.77, -3.4], [1.923, 9.616, -3.4], [1.923, 1.923, -3.4], [1.923, 5.77, -3.4], [5.77, 11.539, -2.04], [5.77, 3.846, -2.04], [5.77, 7.693, -2.04], [1.923, 11.539, -2.04], [1.923, 3.846, -2.04], [1.923, 7.693, -2.04], [0.0, 7.693, -0.68], [0.0, 0.0, -0.68], [0.0, 3.846, -0.68], [3.846, 7.693, -0.68], [3.846, 0.0, -0.68], [3.846, 3.846, -0.68], [0.0, 9.616, 0.68], [0.0, 1.923, 0.68], [0.0, 5.77, 0.68], [3.846, 9.616, 0.68], [3.846, 1.923, 0.68], [3.846, 5.77, 0.68], [1.923, 5.77, 2.04], [1.923, 9.616, 2.04], [1.923, 1.923, 2.04], [5.77, 5.77, 2.04], [5.77, 9.616, 2.04], [5.77, 1.923, 2.04], [1.923, 7.693, 3.4], [1.923, 11.539, 3.4], [1.923, 3.846, 3.4], [5.77, 7.693, 3.4], [5.77, 11.539, 3.4], [5.77, 3.846, 3.4], [3.846, 3.846, 4.76], [3.846, 7.693, 4.76], [3.846, 0.0, 4.76], [0.0, 3.846, 4.76], [0.0, 7.693, 4.76], [0.0, 0.0, 4.76], [3.817, 5.771, 6.132], [3.736, 9.571, 6.103], [3.924, 1.943, 6.22], [7.722, 5.777, 6.114], [7.679, 9.568, 6.086], [7.719, 1.989, 6.125], [5.71, 9.452, 7.317], [5.767, 5.897, 7.44], [1.924, 2.02, 7.514], [1.828, 9.482, 7.526], [5.91, 2.06, 7.624], [1.918, 5.76, 7.569], [1.628, 11.52, 8.651], [6.949, 0.382, 9.048], [5.737, 4.022, 9.054], [1.857, 3.891, 9.092], [1.826, 7.604, 9.105], [5.69, 7.574, 9.095], [7.588, 5.817, 9.332], [3.819, -0.011, 9.488], [5.687, 10.001, 9.527], [3.795, 4.2, 10.558], [3.787, 7.25, 10.6], [7.611, 9.849, 10.92], [7.594, 4.083, 10.89], [7.569, 1.672, 10.91], [3.804, 1.774, 10.94], [7.571, 7.415, 10.982], [3.778, 9.715, 11.014], [1.835, 2.876, 11.648], [1.836, 8.584, 11.664], [5.679, 2.913, 11.744], [5.684, 8.554, 11.898], [1.898, -0.022, 11.948], [5.661, 0.0, 12.037], [1.888, 5.733, 12.014], [5.623, 5.739, 12.033], [7.62, 1.383, 13.306], [3.745, 4.306, 13.298], [7.626, 10.13, 13.323], [7.617, 4.342, 13.3], [3.745, 7.169, 13.31], [3.75, 1.425, 13.335], [7.616, 7.13, 13.344], [3.749, 10.093, 13.364], [1.838, -0.009, 14.692], [5.684, 5.741, 14.7], [5.691, -0.021, 14.714], [1.836, 5.744, 14.703], [5.695, 2.866, 14.737], [1.823, 8.634, 14.752], [5.696, 8.634, 14.76], [1.822, 2.867, 14.75], [7.61, 10.079, 16.131], [7.603, 4.297, 16.122], [3.757, 10.077, 16.137], [3.762, 4.291, 16.1], [7.609, 7.187, 16.134], [7.606, 1.43, 16.124], [3.758, 7.192, 16.106], [3.763, 1.429, 16.136], [5.681, 5.748, 17.505], [5.684, -0.016, 17.532], [1.833, 5.745, 17.505], [1.833, -0.014, 17.525], [5.686, 8.637, 17.518], [5.685, 2.861, 17.521], [1.839, 8.635, 17.515], [1.84, 2.862, 17.522], [7.606, 7.2, 18.909], [7.606, 1.418, 18.92], [3.759, 7.188, 18.902], [3.759, 1.409, 18.946], [7.606, 4.301, 18.93], [7.608, 10.071, 18.924], [3.76, 4.315, 18.907], [3.759, 10.078, 18.916]]}, "structure_relaxed_in_r2scan": {"lattice_angstrom": [[7.693, 0.0, 0.0], [0.0, 11.539, 0.0], [3.919, -0.692, 34.624]], "species": ["Hf", "Hf", "Hf", "Hf", "Ir", "Ir", "Ir", "Ir", "Ir", "Ir", "Ir", "Ir", "Ir", "Ir", "Ir", "Ir", "Hf", "Hf", "Hf", "Hf", "Ir", "Ir", "Ir", "Ir", "Si", "Si", "Si", "Si", "Si", "Si", "Hf", "Ir", "Si", "Si", "Si", "Si", "Si", "Si", "Si", "Si", "Si", "Si", "Si", "Si", "Si", "Si", "Si", "Si", "Si", "Si", "Si", "Si", "Si", "Si", "Si", "Si", "Si", "Si", "Si", "Si", "Si", "Si", "Si", "Si", "Si", "Si", "Si", "Si", "Si", "Si", "Si", "Si", "Si", "Si", "Si", "Si", "Si", "Si", "Si", "Si", "Si", "Si", "Si", "Si", "Si", "Si", "Si", "Si", "Si", "Si", "Si", "Si", "Si", "Si", "Si", "Si", "Si", "Si", "Si", "Si", "Si", "Si", "Si", "Si", "Si", "Si", "Si", "Si", "Si", "Si", "Si", "Si", "Si", "Si", "Si", "Si", "Ir", "Si", "Ir", "Si", "Si", "Si", "Si", "Si", "Si", "Si", "Si", "Ir", "Ir", "Ir", "Ir", "Hf", "Hf", "Hf", "Hf", "Ir", "Ir", "Ir", "Ir", "Ir", "Ir", "Ir", "Ir", "Ir", "Ir", "Ir", "Ir", "Hf", "Hf", "Hf", "Hf", "Ir", "Ir", "Ir", "Ir", "Ir", "Ir", "Ir", "Ir", "Hf", "Hf", "Hf", "Hf", "Ir", "Ir", "Ir", "Ir", "Ir", "Ir", "Ir", "Ir", "Ir", "Ir", "Ir", "Ir"], "cartesian_positions_angstrom": [[5.782, 9.275, -14.28], [1.91, 9.278, -14.287], [5.78, 3.514, -14.273], [1.913, 3.517, -14.276], [5.768, 6.387, -14.288], [1.924, 6.392, -14.287], [5.767, 0.626, -14.197], [1.925, 0.625, -14.194], [3.845, 7.91, -12.87], [3.847, 2.043, -12.843], [7.693, 5.031, -12.871], [3.846, 5.008, -12.866], [7.693, 10.702, -12.818], [3.846, 10.702, -12.815], [7.694, 7.857, -12.813], [7.692, 1.995, -12.775], [1.983, 6.483, -11.621], [5.71, 6.484, -11.623], [5.743, 0.59, -11.482], [1.95, 0.59, -11.481], [1.904, 3.574, -11.376], [5.79, 3.575, -11.378], [1.868, 9.238, -11.261], [5.823, 9.239, -11.262], [3.847, 2.472, -10.503], [3.846, 10.173, -10.401], [7.693, 4.87, -10.448], [0.0, 2.331, -10.371], [7.692, 10.425, -10.318], [3.846, 4.87, -10.37], [7.693, 7.657, -9.597], [3.846, 0.691, -9.018], [1.958, 5.713, -8.92], [5.734, 5.712, -8.921], [1.862, 9.59, -8.884], [5.828, 9.589, -8.884], [5.874, 1.948, -8.849], [1.819, 1.949, -8.85], [1.892, 11.471, -7.512], [5.802, 11.472, -7.512], [1.914, 7.665, -7.471], [5.778, 7.663, -7.472], [1.905, 3.863, -7.473], [5.788, 3.863, -7.474], [3.847, -0.006, -6.143], [3.847, 3.851, -6.129], [3.846, 7.688, -6.127], [0.0, 0.006, -6.113], [0.0, 3.857, -6.104], [-0.0, 7.694, -6.101], [3.846, 1.923, -4.76], [3.846, 5.77, -4.76], [3.846, 9.616, -4.76], [0.0, 1.923, -4.76], [0.0, 5.77, -4.76], [0.0, 9.616, -4.76], [5.77, 9.616, -3.4], [5.77, 1.923, -3.4], [5.77, 5.77, -3.4], [1.923, 9.616, -3.4], [1.923, 1.923, -3.4], [1.923, 5.77, -3.4], [5.77, 11.539, -2.04], [5.77, 3.846, -2.04], [5.77, 7.693, -2.04], [1.923, 11.539, -2.04], [1.923, 3.846, -2.04], [1.923, 7.693, -2.04], [0.0, 7.693, -0.68], [0.0, 0.0, -0.68], [0.0, 3.846, -0.68], [3.846, 7.693, -0.68], [3.846, 0.0, -0.68], [3.846, 3.846, -0.68], [0.0, 9.616, 0.68], [0.0, 1.923, 0.68], [0.0, 5.77, 0.68], [3.846, 9.616, 0.68], [3.846, 1.923, 0.68], [3.846, 5.77, 0.68], [1.923, 5.77, 2.04], [1.923, 9.616, 2.04], [1.923, 1.923, 2.04], [5.77, 5.77, 2.04], [5.77, 9.616, 2.04], [5.77, 1.923, 2.04], [1.923, 7.693, 3.4], [1.923, 11.539, 3.4], [1.923, 3.846, 3.4], [5.77, 7.693, 3.4], [5.77, 11.539, 3.4], [5.77, 3.846, 3.4], [3.846, 3.846, 4.76], [3.846, 7.693, 4.76], [3.846, 0.0, 4.76], [0.0, 3.846, 4.76], [0.0, 7.693, 4.76], [0.0, 0.0, 4.76], [3.747, 5.773, 6.106], [3.748, 9.585, 6.118], [3.937, 1.931, 6.195], [7.808, 5.774, 6.149], [7.673, 9.596, 6.074], [7.688, 1.961, 6.119], [5.723, 9.459, 7.326], [5.744, 5.872, 7.277], [1.93, 1.957, 7.451], [1.816, 9.51, 7.508], [5.886, 1.996, 7.656], [1.998, 5.734, 7.768], [1.71, 11.515, 8.721], [7.038, 0.361, 9.131], [5.614, 4.067, 8.808], [1.798, 3.75, 9.044], [1.644, 7.665, 9.062], [5.62, 7.556, 8.941], [7.387, 5.791, 9.25], [3.974, 0.014, 9.465], [5.798, 9.953, 9.58], [4.062, 4.179, 10.622], [4.041, 7.216, 10.693], [7.759, 9.772, 10.95], [7.634, 4.105, 10.871], [7.729, 1.669, 10.979], [3.97, 1.713, 11.011], [7.633, 7.304, 10.98], [3.92, 9.719, 11.062], [2.039, 3.034, 11.382], [2.03, 8.362, 11.403], [5.829, 2.865, 11.861], [5.833, 8.515, 11.946], [2.036, -0.042, 11.952], [5.827, -0.033, 12.05], [2.087, 5.691, 12.087], [5.762, 5.69, 12.145], [7.767, 1.345, 13.356], [3.892, 4.22, 13.37], [7.776, 10.08, 13.328], [7.803, 4.281, 13.309], [3.897, 7.178, 13.376], [3.898, 1.377, 13.381], [7.8, 7.111, 13.351], [3.898, 10.062, 13.392], [1.991, -0.044, 14.732], [5.855, 5.697, 14.771], [5.84, -0.06, 14.76], [1.991, 5.705, 14.751], [5.859, 2.82, 14.804], [1.982, 8.601, 14.847], [5.858, 8.598, 14.814], [1.982, 2.82, 14.85], [7.764, 10.044, 16.189], [7.763, 4.271, 16.183], [3.915, 10.043, 16.199], [3.922, 4.266, 16.172], [7.764, 7.141, 16.189], [7.761, 1.378, 16.191], [3.919, 7.147, 16.166], [3.922, 1.378, 16.202], [5.84, 5.71, 17.57], [5.841, -0.062, 17.594], [1.997, 5.71, 17.559], [1.994, -0.059, 17.581], [5.842, 8.609, 17.575], [5.841, 2.808, 17.577], [1.996, 8.61, 17.575], [1.996, 2.81, 17.578], [7.765, 7.157, 18.955], [7.764, 1.365, 18.974], [3.918, 7.149, 18.953], [3.919, 1.363, 18.993], [7.766, 4.266, 18.959], [7.766, 10.038, 18.977], [3.918, 4.279, 18.952], [3.917, 10.044, 18.978]]}}, {"contact_face": "(100)", "contact_strains_percent": [-2.4, -2.4], "area_angstrom2": 74.0, "formula": "Hf16Ir54Si86", "electron_barrier_eV": 0.45, "hole_barrier_eV": 0.66, "interface_energy_J_per_m2": 0.33, "rough_electron_barriers_at_the_semiconductors_upper_and_lower_faces_from_the_field_in_its_middle_eV": [0.18, 0.73], "depth_of_the_deepest_atom_whose_bonding_differs_from_the_bulks_angstrom": 5.7, "k_mesh": [4, 4, 1], "largest_force_eV_per_angstrom": 0.058, "relaxation_settled": true, "thickest_mixed_layer_angstrom": 3.3, "contact_atoms": 70, "contact_atoms_over_3.6_angstrom_from_the_semiconductors": 33, "structure_from_the_learned_potential": {"lattice_angstrom": [[3.846, 7.693, 0.0], [-7.693, 3.846, 0.0], [-1.294, -1.651, 36.382]], "species": ["Hf", "Ir", "Hf", "Hf", "Hf", "Ir", "Ir", "Ir", "Hf", "Si", "Si", "Si", "Ir", "Si", "Ir", "Si", "Ir", "Ir", "Si", "Ir", "Ir", "Ir", "Si", "Si", "Si", "Si", "Ir", "Si", "Ir", "Si", "Si", "Si", "Si", "Si", "Si", "Si", "Si", "Si", "Si", "Si", "Si", "Si", "Si", "Si", "Si", "Si", "Si", "Si", "Si", "Si", "Si", "Si", "Si", "Si", "Si", "Si", "Si", "Si", "Si", "Si", "Si", "Si", "Si", "Si", "Si", "Si", "Si", "Si", "Si", "Si", "Si", "Si", "Si", "Si", "Si", "Si", "Si", "Si", "Si", "Si", "Si", "Si", "Si", "Si", "Si", "Si", "Si", "Si", "Si", "Si", "Si", "Si", "Si", "Si", "Si", "Si", "Ir", "Hf", "Si", "Si", "Si", "Si", "Si", "Si", "Si", "Si", "Ir", "Ir", "Ir", "Ir", "Ir", "Ir", "Ir", "Ir", "Ir", "Ir", "Ir", "Hf", "Ir", "Hf", "Ir", "Hf", "Ir", "Ir", "Hf", "Hf", "Ir", "Ir", "Ir", "Ir", "Ir", "Ir", "Ir", "Ir", "Ir", "Ir", "Hf", "Hf", "Hf", "Hf", "Hf", "Ir", "Ir", "Ir", "Ir", "Ir", "Ir", "Ir", "Ir", "Ir", "Ir", "Ir", "Ir", "Ir", "Ir", "Ir"], "cartesian_positions_angstrom": [[-2.049, 3.023, -14.956], [1.416, 8.002, -14.755], [-4.345, 6.322, -14.714], [-1.392, 8.578, -14.657], [1.197, 5.196, -14.647], [-4.728, 3.584, -14.613], [0.609, 2.429, -14.626], [-1.581, 5.782, -14.516], [-3.621, 11.063, -14.668], [-1.058, 1.341, -13.019], [-3.069, 4.528, -12.959], [0.303, 7.252, -12.807], [-4.157, 8.488, -12.836], [-2.294, 6.995, -12.516], [-3.382, 2.052, -12.619], [1.591, 3.277, -12.502], [-0.834, 3.656, -12.498], [-6.533, 4.595, -12.304], [3.485, 6.748, -11.738], [-4.206, 5.925, -11.374], [-2.05, 9.569, -11.147], [1.341, 6.523, -10.838], [-4.494, 3.646, -11.17], [0.314, 8.621, -10.48], [-0.069, 2.258, -10.578], [-3.753, 8.108, -10.464], [-1.601, 6.953, -10.216], [-0.386, 4.945, -10.609], [1.727, 3.771, -9.829], [-1.884, 1.817, -8.985], [2.589, 5.885, -8.765], [-4.986, 5.705, -8.813], [-2.598, 9.738, -8.826], [-2.614, 5.677, -8.567], [-1.926, 7.767, -7.573], [-1.968, 3.711, -7.518], [-5.774, 3.895, -7.521], [2.002, 7.736, -7.44], [1.92, 3.921, -7.443], [0.003, 7.698, -6.17], [-3.867, 3.796, -6.127], [-3.828, 7.687, -6.132], [-7.649, 3.887, -6.088], [-0.029, 3.843, -6.143], [0.0, 9.616, -4.76], [-3.846, 5.77, -4.76], [-3.846, 9.616, -4.76], [0.0, 1.923, -4.76], [0.0, 5.77, -4.76], [1.923, 5.77, -3.4], [-1.923, 1.923, -3.4], [-1.923, 5.77, -3.4], [-1.923, 9.616, -3.4], [-5.77, 5.77, -3.4], [1.923, 7.693, -2.04], [-1.923, 3.846, -2.04], [-1.923, 7.693, -2.04], [-5.77, 3.846, -2.04], [-5.77, 7.693, -2.04], [-3.846, 7.693, -0.68], [-7.693, 3.846, -0.68], [0.0, 3.846, -0.68], [0.0, 7.693, -0.68], [-3.846, 3.846, -0.68], [-3.846, 9.616, 0.68], [0.0, 1.923, 0.68], [0.0, 5.77, 0.68], [0.0, 9.616, 0.68], [-3.846, 5.77, 0.68], [-1.923, 5.77, 2.04], [-1.923, 9.616, 2.04], [-5.77, 5.77, 2.04], [1.923, 5.77, 2.04], [-1.923, 1.923, 2.04], [-1.923, 7.693, 3.4], [-5.77, 3.846, 3.4], [-5.77, 7.693, 3.4], [1.923, 7.693, 3.4], [-1.923, 3.846, 3.4], [0.0, 3.846, 4.76], [0.0, 7.693, 4.76], [-3.846, 3.846, 4.76], [-3.846, 7.693, 4.76], [-3.846, 11.539, 4.76], [-7.63, 8.221, 6.99], [-0.016, 6.684, 6.963], [-0.096, 9.691, 6.249], [-3.791, 5.914, 6.237], [-3.903, 9.664, 6.121], [-0.107, 1.873, 5.912], [-5.864, 4.996, 6.963], [-2.087, 9.404, 7.567], [-2.208, 6.982, 7.773], [2.087, 5.837, 7.717], [-5.494, 7.208, 7.924], [-2.54, 2.4, 8.171], [-0.144, 2.382, 8.224], [-5.673, 4.475, 9.556], [-2.422, 6.688, 10.109], [2.62, 6.005, 10.086], [-2.135, 9.455, 10.072], [-5.284, 7.145, 10.237], [0.532, 8.971, 10.129], [-2.939, 3.988, 10.094], [-0.261, 3.671, 10.22], [3.191, 8.73, 10.148], [-3.697, 8.31, 11.44], [-4.104, 5.575, 11.523], [-3.332, 10.978, 11.492], [-1.392, 5.197, 11.579], [1.25, 4.844, 11.622], [-0.999, 7.874, 11.55], [-6.788, 5.941, 11.694], [-0.644, 10.597, 11.574], [1.641, 7.499, 11.591], [-1.812, 2.499, 11.701], [-5.249, 7.134, 13.654], [-5.646, 4.42, 13.693], [-2.183, 9.427, 13.631], [-2.576, 6.761, 13.695], [0.12, 6.365, 13.639], [-4.861, 9.812, 13.712], [-2.956, 4.075, 13.66], [3.187, 8.639, 13.671], [-0.263, 3.66, 13.756], [0.491, 9.059, 13.742], [1.284, 4.825, 15.683], [-1.029, 7.896, 15.691], [-3.336, 10.968, 15.664], [-1.81, 2.512, 15.693], [-4.108, 5.591, 15.669], [-3.715, 8.278, 15.688], [1.659, 7.511, 15.688], [-0.647, 10.593, 15.684], [-6.793, 5.969, 15.678], [-1.418, 5.217, 15.668], [-4.869, 9.834, 17.662], [0.513, 9.056, 17.722], [-5.658, 4.424, 17.67], [-0.286, 3.689, 17.658], [-2.557, 6.723, 17.665], [-5.262, 7.119, 17.717], [0.116, 6.366, 17.707], [-2.176, 9.439, 17.7], [3.2, 8.676, 17.692], [-2.963, 4.045, 17.714], [1.25, 4.779, 19.675], [-1.083, 7.889, 19.693], [-3.349, 10.963, 19.735], [-1.739, 2.545, 19.736], [-4.094, 5.627, 19.708], [-3.728, 8.278, 19.662], [1.703, 7.458, 19.675], [-0.666, 10.665, 19.716], [-6.801, 5.974, 19.671], [-1.431, 5.207, 19.78]]}, "structure_relaxed_in_r2scan": {"lattice_angstrom": [[3.846, 7.693, 0.0], [-7.693, 3.846, 0.0], [-1.268, -1.701, 36.383]], "species": ["Hf", "Ir", "Hf", "Hf", "Hf", "Ir", "Ir", "Ir", "Hf", "Si", "Si", "Si", "Ir", "Si", "Ir", "Si", "Ir", "Ir", "Si", "Ir", "Ir", "Ir", "Si", "Si", "Si", "Si", "Ir", "Si", "Ir", "Si", "Si", "Si", "Si", "Si", "Si", "Si", "Si", "Si", "Si", "Si", "Si", "Si", "Si", "Si", "Si", "Si", "Si", "Si", "Si", "Si", "Si", "Si", "Si", "Si", "Si", "Si", "Si", "Si", "Si", "Si", "Si", "Si", "Si", "Si", "Si", "Si", "Si", "Si", "Si", "Si", "Si", "Si", "Si", "Si", "Si", "Si", "Si", "Si", "Si", "Si", "Si", "Si", "Si", "Si", "Si", "Si", "Si", "Si", "Si", "Si", "Si", "Si", "Si", "Si", "Si", "Si", "Ir", "Hf", "Si", "Si", "Si", "Si", "Si", "Si", "Si", "Si", "Ir", "Ir", "Ir", "Ir", "Ir", "Ir", "Ir", "Ir", "Ir", "Ir", "Ir", "Hf", "Ir", "Hf", "Ir", "Hf", "Ir", "Ir", "Hf", "Hf", "Ir", "Ir", "Ir", "Ir", "Ir", "Ir", "Ir", "Ir", "Ir", "Ir", "Hf", "Hf", "Hf", "Hf", "Hf", "Ir", "Ir", "Ir", "Ir", "Ir", "Ir", "Ir", "Ir", "Ir", "Ir", "Ir", "Ir", "Ir", "Ir", "Ir"], "cartesian_positions_angstrom": [[-2.076, 3.078, -14.931], [1.417, 8.049, -14.743], [-4.333, 6.341, -14.686], [-1.394, 8.644, -14.635], [1.172, 5.22, -14.578], [-4.746, 3.637, -14.585], [0.616, 2.469, -14.607], [-1.574, 5.848, -14.469], [-3.634, 11.105, -14.651], [-1.097, 1.395, -13.018], [-3.058, 4.548, -12.915], [0.331, 7.276, -12.824], [-4.2, 8.508, -12.812], [-2.326, 7.045, -12.508], [-3.444, 2.043, -12.608], [1.568, 3.268, -12.474], [-0.822, 3.682, -12.482], [-6.557, 4.618, -12.273], [3.508, 6.755, -11.738], [-4.213, 5.927, -11.316], [-2.056, 9.577, -11.12], [1.361, 6.41, -10.896], [-4.531, 3.661, -11.168], [0.391, 8.542, -10.517], [-0.062, 2.303, -10.564], [-3.775, 8.13, -10.445], [-1.569, 6.957, -10.251], [-0.416, 4.881, -10.509], [1.726, 3.782, -9.744], [-1.865, 1.786, -8.993], [2.609, 5.893, -8.752], [-4.952, 5.713, -8.79], [-2.6, 9.759, -8.803], [-2.594, 5.685, -8.594], [-1.943, 7.788, -7.563], [-1.958, 3.702, -7.544], [-5.76, 3.916, -7.513], [1.984, 7.731, -7.439], [1.934, 3.962, -7.388], [-0.012, 7.697, -6.166], [-3.848, 3.796, -6.127], [-3.816, 7.682, -6.108], [-7.656, 3.887, -6.095], [-0.036, 3.843, -6.137], [0.0, 9.616, -4.76], [-3.846, 5.77, -4.76], [-3.846, 9.616, -4.76], [0.0, 1.923, -4.76], [0.0, 5.77, -4.76], [1.923, 5.77, -3.4], [-1.923, 1.923, -3.4], [-1.923, 5.77, -3.4], [-1.923, 9.616, -3.4], [-5.77, 5.77, -3.4], [1.923, 7.693, -2.04], [-1.923, 3.846, -2.04], [-1.923, 7.693, -2.04], [-5.77, 3.846, -2.04], [-5.77, 7.693, -2.04], [-3.846, 7.693, -0.68], [-7.693, 3.846, -0.68], [0.0, 3.846, -0.68], [0.0, 7.693, -0.68], [-3.846, 3.846, -0.68], [-3.846, 9.616, 0.68], [0.0, 1.923, 0.68], [0.0, 5.77, 0.68], [0.0, 9.616, 0.68], [-3.846, 5.77, 0.68], [-1.923, 5.77, 2.04], [-1.923, 9.616, 2.04], [-5.77, 5.77, 2.04], [1.923, 5.77, 2.04], [-1.923, 1.923, 2.04], [-1.923, 7.693, 3.4], [-5.77, 3.846, 3.4], [-5.77, 7.693, 3.4], [1.923, 7.693, 3.4], [-1.923, 3.846, 3.4], [0.0, 3.846, 4.76], [0.0, 7.693, 4.76], [-3.846, 3.846, 4.76], [-3.846, 7.693, 4.76], [-3.846, 11.539, 4.76], [-7.677, 8.298, 6.982], [0.02, 6.768, 6.983], [-0.094, 9.699, 6.25], [-3.858, 5.908, 6.252], [-3.909, 9.648, 6.114], [-0.177, 1.87, 5.886], [-5.963, 4.928, 7.011], [-2.086, 9.358, 7.552], [-2.229, 6.936, 7.757], [2.091, 5.837, 7.727], [-5.535, 7.182, 7.913], [-2.546, 2.391, 8.164], [-0.161, 2.411, 8.157], [-5.664, 4.502, 9.606], [-2.397, 6.681, 10.099], [2.633, 6.021, 10.092], [-2.105, 9.457, 10.024], [-5.257, 7.147, 10.232], [0.553, 8.975, 10.13], [-2.927, 3.97, 10.078], [-0.224, 3.652, 10.2], [3.212, 8.766, 10.136], [-3.664, 8.319, 11.403], [-4.065, 5.58, 11.532], [-3.321, 10.988, 11.473], [-1.376, 5.184, 11.551], [1.278, 4.83, 11.605], [-0.985, 7.885, 11.543], [-6.757, 5.952, 11.724], [-0.629, 10.593, 11.574], [1.672, 7.51, 11.596], [-1.788, 2.503, 11.683], [-5.223, 7.136, 13.635], [-5.619, 4.417, 13.693], [-2.168, 9.43, 13.6], [-2.543, 6.756, 13.689], [0.143, 6.366, 13.626], [-4.849, 9.815, 13.706], [-2.932, 4.066, 13.636], [3.206, 8.644, 13.653], [-0.238, 3.67, 13.745], [0.509, 9.051, 13.728], [1.301, 4.823, 15.677], [-1.011, 7.893, 15.69], [-3.316, 10.967, 15.663], [-1.788, 2.514, 15.686], [-4.085, 5.592, 15.664], [-3.7, 8.279, 15.673], [1.681, 7.509, 15.687], [-0.628, 10.588, 15.685], [-6.779, 5.972, 15.673], [-1.401, 5.212, 15.668], [-4.855, 9.825, 17.674], [0.536, 9.055, 17.733], [-5.632, 4.427, 17.677], [-0.259, 3.676, 17.67], [-2.541, 6.73, 17.67], [-5.244, 7.12, 17.709], [0.134, 6.361, 17.69], [-2.16, 9.443, 17.684], [3.223, 8.667, 17.686], [-2.935, 4.048, 17.704], [1.269, 4.755, 19.707], [-1.068, 7.89, 19.702], [-3.327, 10.958, 19.734], [-1.72, 2.539, 19.761], [-4.076, 5.638, 19.721], [-3.721, 8.276, 19.672], [1.71, 7.469, 19.683], [-0.638, 10.67, 19.717], [-6.767, 5.963, 19.712], [-1.419, 5.202, 19.769]]}}, {"contact_face": "(100)", "contact_strains_percent": [-2.4, -2.4], "area_angstrom2": 59.2, "formula": "Hf16Ir40Si80", "electron_barrier_eV": 0.51, "hole_barrier_eV": 0.61, "interface_energy_J_per_m2": 0.29, "k_mesh": [4, 4, 1], "largest_force_eV_per_angstrom": 0.042, "relaxation_settled": true, "thickest_mixed_layer_angstrom": 0.0, "contact_atoms": 56, "contact_atoms_over_3.6_angstrom_from_the_semiconductors": 40, "structure_from_the_learned_potential": {"lattice_angstrom": [[7.693, 0.0, 0.0], [0.0, 7.693, 0.0], [-0.015, 1.903, 41.499]], "species": ["Ir", "Ir", "Ir", "Ir", "Ir", "Ir", "Ir", "Ir", "Hf", "Hf", "Hf", "Hf", "Ir", "Ir", "Ir", "Ir", "Si", "Si", "Si", "Si", "Si", "Si", "Si", "Si", "Si", "Si", "Si", "Si", "Si", "Si", "Si", "Si", "Si", "Si", "Si", "Si", "Si", "Si", "Si", "Si", "Si", "Si", "Si", "Si", "Si", "Si", "Si", "Si", "Si", "Si", "Si", "Si", "Si", "Si", "Si", "Si", "Si", "Si", "Si", "Si", "Si", "Si", "Si", "Si", "Si", "Si", "Si", "Si", "Si", "Si", "Si", "Si", "Si", "Si", "Si", "Si", "Si", "Si", "Si", "Si", "Si", "Si", "Si", "Si", "Si", "Si", "Si", "Si", "Si", "Si", "Si", "Si", "Si", "Si", "Si", "Si", "Ir", "Ir", "Ir", "Ir", "Hf", "Hf", "Hf", "Hf", "Ir", "Ir", "Ir", "Ir", "Ir", "Ir", "Ir", "Ir", "Hf", "Hf", "Hf", "Hf", "Ir", "Ir", "Ir", "Ir", "Ir", "Ir", "Ir", "Ir", "Ir", "Ir", "Ir", "Ir", "Hf", "Hf", "Hf", "Hf", "Ir", "Ir", "Ir", "Ir"], "cartesian_positions_angstrom": [[7.704, 5.784, -16.721], [3.858, 1.937, -16.721], [3.858, 5.784, -16.72], [7.704, 1.937, -16.72], [5.779, 3.861, -16.711], [1.933, 7.708, -16.711], [5.779, 7.708, -16.711], [1.933, 3.861, -16.711], [7.701, 3.861, -14.808], [3.855, 7.707, -14.808], [3.855, 3.86, -14.808], [7.701, 7.707, -14.808], [5.778, 1.939, -14.644], [1.932, 5.786, -14.644], [1.931, 1.939, -14.644], [5.778, 5.786, -14.644], [1.93, 3.86, -12.943], [5.777, 7.707, -12.943], [5.777, 3.86, -12.943], [1.93, 7.707, -12.943], [0.007, 3.856, -11.564], [3.853, 7.702, -11.563], [3.853, 3.856, -11.564], [7.699, 7.702, -11.564], [7.697, 1.933, -10.216], [3.85, 5.778, -10.215], [7.697, 5.779, -10.216], [3.851, 1.933, -10.215], [5.774, 5.776, -8.85], [5.774, 1.929, -8.85], [1.926, 1.928, -8.85], [1.926, 5.777, -8.85], [5.772, 7.698, -7.483], [1.926, 7.698, -7.483], [1.926, 3.852, -7.485], [5.772, 3.852, -7.485], [3.848, 3.847, -6.122], [3.849, 0.001, -6.121], [0.002, 3.847, -6.123], [0.002, 0.001, -6.122], [3.846, 5.77, -4.76], [3.846, 1.923, -4.76], [0.0, 5.77, -4.76], [0.0, 1.923, -4.76], [5.77, 1.923, -3.4], [5.77, 5.77, -3.4], [1.923, 1.923, -3.4], [1.923, 5.77, -3.4], [5.77, 3.846, -2.04], [5.77, 7.693, -2.04], [1.923, 3.846, -2.04], [1.923, 7.693, -2.04], [0.0, 0.0, -0.68], [0.0, 3.846, -0.68], [3.846, 0.0, -0.68], [3.846, 3.846, -0.68], [0.0, 1.923, 0.68], [0.0, 5.77, 0.68], [3.846, 1.923, 0.68], [3.846, 5.77, 0.68], [1.923, 5.77, 2.04], [1.923, 1.923, 2.04], [5.77, 5.77, 2.04], [5.77, 1.923, 2.04], [1.923, 7.693, 3.4], [1.923, 3.846, 3.4], [5.77, 7.693, 3.4], [5.77, 3.846, 3.4], [3.846, 3.846, 4.76], [3.846, 0.0, 4.76], [0.0, 3.846, 4.76], [0.0, 0.0, 4.76], [3.845, 5.769, 6.121], [3.845, 1.923, 6.121], [7.691, 5.769, 6.123], [7.691, 1.922, 6.123], [1.923, 5.766, 7.484], [5.766, 1.919, 7.483], [5.766, 5.766, 7.485], [1.923, 1.919, 7.483], [5.768, 7.688, 8.85], [5.768, 3.841, 8.849], [1.919, 7.688, 8.849], [1.919, 3.841, 8.848], [3.842, 7.683, 10.213], [-0.004, 7.683, 10.216], [7.689, 3.837, 10.215], [3.842, 3.837, 10.212], [7.688, 5.758, 11.562], [-0.005, 1.912, 11.562], [3.842, 1.912, 11.561], [3.842, 5.758, 11.561], [5.764, 1.916, 12.941], [1.918, 5.763, 12.941], [5.764, 5.763, 12.941], [1.918, 1.916, 12.94], [1.915, 3.84, 14.647], [5.762, 3.84, 14.647], [5.762, 7.686, 14.646], [1.916, 7.686, 14.646], [3.84, 1.914, 14.806], [7.687, 1.913, 14.806], [7.687, 5.76, 14.806], [3.84, 5.759, 14.806], [1.917, 5.763, 16.709], [5.764, 1.916, 16.709], [1.917, 1.916, 16.709], [5.764, 5.763, 16.709], [7.689, 3.838, 16.719], [3.842, 7.685, 16.719], [3.842, 3.838, 16.719], [7.689, 7.685, 16.719], [7.685, 5.764, 18.756], [7.685, 1.918, 18.756], [3.838, 5.764, 18.756], [3.838, 1.918, 18.756], [1.916, 7.686, 18.729], [1.916, 3.84, 18.729], [5.762, 7.686, 18.729], [5.762, 3.84, 18.729], [1.917, 5.763, 20.749], [1.917, 1.917, 20.749], [5.764, 5.763, 20.749], [5.764, 1.917, 20.749], [7.688, 7.686, 20.749], [7.688, 3.84, 20.749], [3.842, 7.686, 20.749], [3.842, 3.84, 20.749], [7.684, 5.765, 22.742], [7.684, 1.919, 22.742], [3.838, 5.765, 22.742], [3.838, 1.919, 22.742], [1.916, 7.687, 22.774], [1.916, 3.84, 22.774], [5.762, 7.687, 22.774], [5.762, 3.84, 22.774]]}, "structure_relaxed_in_r2scan": {"lattice_angstrom": [[7.693, 0.0, 0.0], [0.0, 7.693, 0.0], [-0.011, 1.906, 41.519]], "species": ["Ir", "Ir", "Ir", "Ir", "Ir", "Ir", "Ir", "Ir", "Hf", "Hf", "Hf", "Hf", "Ir", "Ir", "Ir", "Ir", "Si", "Si", "Si", "Si", "Si", "Si", "Si", "Si", "Si", "Si", "Si", "Si", "Si", "Si", "Si", "Si", "Si", "Si", "Si", "Si", "Si", "Si", "Si", "Si", "Si", "Si", "Si", "Si", "Si", "Si", "Si", "Si", "Si", "Si", "Si", "Si", "Si", "Si", "Si", "Si", "Si", "Si", "Si", "Si", "Si", "Si", "Si", "Si", "Si", "Si", "Si", "Si", "Si", "Si", "Si", "Si", "Si", "Si", "Si", "Si", "Si", "Si", "Si", "Si", "Si", "Si", "Si", "Si", "Si", "Si", "Si", "Si", "Si", "Si", "Si", "Si", "Si", "Si", "Si", "Si", "Ir", "Ir", "Ir", "Ir", "Hf", "Hf", "Hf", "Hf", "Ir", "Ir", "Ir", "Ir", "Ir", "Ir", "Ir", "Ir", "Hf", "Hf", "Hf", "Hf", "Ir", "Ir", "Ir", "Ir", "Ir", "Ir", "Ir", "Ir", "Ir", "Ir", "Ir", "Ir", "Hf", "Hf", "Hf", "Hf", "Ir", "Ir", "Ir", "Ir"], "cartesian_positions_angstrom": [[7.698, 5.78, -16.71], [3.851, 1.934, -16.71], [3.851, 5.78, -16.71], [7.698, 1.934, -16.71], [5.775, 3.857, -16.723], [1.928, 7.704, -16.723], [5.775, 7.704, -16.723], [1.928, 3.857, -16.723], [7.698, 3.857, -14.806], [3.851, 7.704, -14.806], [3.851, 3.857, -14.806], [7.698, 7.703, -14.806], [5.775, 1.934, -14.652], [1.928, 5.78, -14.652], [1.928, 1.934, -14.652], [5.774, 5.78, -14.652], [1.928, 3.856, -12.952], [5.774, 7.703, -12.952], [5.774, 3.856, -12.952], [1.928, 7.703, -12.952], [0.004, 3.855, -11.578], [3.85, 7.701, -11.578], [3.85, 3.855, -11.578], [7.697, 7.701, -11.578], [7.696, 1.93, -10.22], [3.849, 5.777, -10.22], [7.696, 5.777, -10.22], [3.849, 1.93, -10.22], [5.772, 5.774, -8.855], [5.772, 1.928, -8.855], [1.926, 1.928, -8.855], [1.926, 5.774, -8.855], [5.772, 7.697, -7.491], [1.925, 7.697, -7.491], [1.925, 3.85, -7.49], [5.772, 3.85, -7.49], [3.848, 3.847, -6.125], [3.848, 0.001, -6.125], [0.002, 3.847, -6.125], [0.002, 0.001, -6.125], [3.846, 5.77, -4.76], [3.846, 1.923, -4.76], [0.0, 5.77, -4.76], [0.0, 1.923, -4.76], [5.77, 1.923, -3.4], [5.77, 5.77, -3.4], [1.923, 1.923, -3.4], [1.923, 5.77, -3.4], [5.77, 3.846, -2.04], [5.77, 7.693, -2.04], [1.923, 3.846, -2.04], [1.923, 7.693, -2.04], [0.0, 0.0, -0.68], [0.0, 3.846, -0.68], [3.846, 0.0, -0.68], [3.846, 3.846, -0.68], [0.0, 1.923, 0.68], [0.0, 5.77, 0.68], [3.846, 1.923, 0.68], [3.846, 5.77, 0.68], [1.923, 5.77, 2.04], [1.923, 1.923, 2.04], [5.77, 5.77, 2.04], [5.77, 1.923, 2.04], [1.923, 7.693, 3.4], [1.923, 3.846, 3.4], [5.77, 7.693, 3.4], [5.77, 3.846, 3.4], [3.846, 3.846, 4.76], [3.846, 0.0, 4.76], [0.0, 3.846, 4.76], [0.0, 0.0, 4.76], [3.845, 5.769, 6.124], [3.845, 1.922, 6.124], [7.691, 5.769, 6.124], [7.691, 1.922, 6.125], [1.921, 5.767, 7.489], [5.767, 1.921, 7.489], [5.767, 5.767, 7.489], [1.921, 1.921, 7.489], [5.766, 7.69, 8.854], [5.766, 3.844, 8.854], [1.92, 7.69, 8.854], [1.92, 3.843, 8.853], [3.842, 7.687, 10.218], [-0.004, 7.687, 10.219], [7.689, 3.84, 10.219], [3.842, 3.84, 10.218], [7.687, 5.764, 11.576], [-0.006, 1.917, 11.576], [3.841, 1.917, 11.576], [3.841, 5.764, 11.576], [5.764, 1.918, 12.95], [1.918, 5.764, 12.95], [5.764, 5.764, 12.95], [1.918, 1.918, 12.95], [1.918, 3.84, 14.65], [5.764, 3.84, 14.65], [5.764, 7.686, 14.65], [1.918, 7.686, 14.65], [3.841, 1.917, 14.802], [7.688, 1.917, 14.802], [7.688, 5.763, 14.802], [3.841, 5.763, 14.802], [1.918, 5.763, 16.72], [5.764, 1.917, 16.72], [1.918, 1.917, 16.72], [5.764, 5.763, 16.72], [7.687, 3.84, 16.706], [3.84, 7.686, 16.706], [3.84, 3.84, 16.706], [7.687, 7.686, 16.706], [7.687, 5.763, 18.752], [7.687, 1.917, 18.752], [3.841, 5.763, 18.752], [3.841, 1.917, 18.752], [1.917, 7.686, 18.743], [1.917, 3.84, 18.743], [5.764, 7.686, 18.743], [5.764, 3.84, 18.743], [1.917, 5.763, 20.757], [1.917, 1.917, 20.757], [5.764, 5.763, 20.757], [5.764, 1.917, 20.757], [7.687, 7.686, 20.757], [7.687, 3.84, 20.757], [3.84, 7.686, 20.757], [3.84, 3.84, 20.757], [7.687, 5.763, 22.762], [7.687, 1.917, 22.762], [3.84, 5.763, 22.762], [3.84, 1.917, 22.762], [1.917, 7.686, 22.772], [1.917, 3.84, 22.772], [5.764, 7.686, 22.772], [5.764, 3.84, 22.772]]}}], "notes_on_the_results": {"notes": ["the chemical potentials given are in the middle of the range that the two crystals allow; the search could add or remove atoms at those, as if from a reservoir, and the interface energy includes what that gained; had the two crystals been their only source, with pure elements left over, the same cells would give about 0.7 J/m², or less if those elements reacted in turn", "in 2 of its 3 cells the two crystals have mixed, so the interface isn't abrupt: the barrier there is that of the mixed layer found, and not of the contact's own crystal and face, and the interface energy includes the heat of that reaction, as far as this thin cell and short search let it go"]}, "run_times": ["structure search with the learned potential PET-MAD, 3 runs (136 to 175 atoms): 433 to 760 s each on 16 vCPUs (AMD EPYC, Intel Xeon).", "r²SCAN relaxation in our DFT code, 3 runs (136 to 175 atoms): 92 to 1,398 s each on 16 vCPUs (AMD EPYC, Intel Xeon).", "r²SCAN single point in our DFT code (175 atoms): 639 s on 16 vCPUs (AMD EPYC).", "r²SCAN single point in our DFT code, 2 runs (136 to 156 atoms): 168 to 276 s each on 16 vCPUs (AMD EPYC)."]}